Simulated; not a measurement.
{"formula": "B2AsP", "space_group": "I-42d", "property": "Seebeck coefficient against doping and temperature", "of": {"carriers": "electrons"}, "method": {"name": "Boltzmann equation at a constant relaxation time, on HSE06's bands with spin–orbit coupling, as our own script fitted them to its levels and r²SCAN's", "program": "The DFT code and BoltzTraP2 26.3.1"}, "notes": ["BoltzTraP2 interpolated the bands from 415 k-points that symmetry leaves distinct, and misses further points near the edges by about 3 meV.", "Each mass is that of one parabolic band with as many electrons and the same conductivity or Seebeck coefficient.", "The values without an axis are for grains of all orientations side by side.", "While one sign of carrier conducts, the coefficient depends on how the relaxation time changes with energy, and not on its length. The second set of values has scattering in proportion to the density of states, which in doped crystals missed measurements by more, nearly always falling short, and sometimes had the wrong sign.", "The highest power factor is sought among the dopings of 10¹⁷ to 10²¹ per cm³ that give the coefficient the carriers' own sign, and leave the Fermi level within 0.5 eV of the gap.", "Doping only moves the Fermi level in the static crystal's bands, which is crude at 10²¹ per cm³. Phonon drag and polarons are left out, and whether the crystal can be so doped or so heated isn't calculated.", "The remaining notes are on the crystal's structure and ground state.", "The gap in r²SCAN is typically 20 to 30% too narrow, by our tests."], "caution": "Some of these results are doubtful; see the notes after them.", "values": {"net_doping_per_cm3": [1e+18, 1e+19, 1e+20, 1e+21], "seebeck_coefficient_microvolt_per_K": {"300 K": [-473, -284, -135, -38], "600 K": [-595, -399, -214, -77], "900 K": [-658, -461, -269, -112]}, "seebeck_coefficient_with_scattering_by_density_of_states_microvolt_per_K": {"300 K": [-376, -189, -68, -19], "600 K": [-498, -304, -136, -41], "900 K": [-572, -375, -192, -65]}, "seebeck_coefficient_by_axis_microvolt_per_K": {"a": {"300 K": [-462, -273, -127, -38], "600 K": [-586, -390, -208, -76], "900 K": [-652, -455, -264, -110]}, "c": {"300 K": [-543, -350, -165, -39], "600 K": [-630, -432, -235, -79], "900 K": [-678, -480, -284, -115]}}, "conductivity_over_relaxation_time_1e18_per_ohm_m_s": {"300 K": [0.094, 0.93, 9.0, 68], "600 K": [0.087, 0.86, 8.4, 67], "900 K": [0.079, 0.79, 7.7, 66]}, "conductivity_over_relaxation_time_by_axis_1e18_per_ohm_m_s": {"a": {"300 K": [0.12, 1.2, 11, 74], "600 K": [0.1, 1.0, 9.6, 73], "900 K": [0.09, 0.9, 8.7, 72]}, "c": {"300 K": [0.039, 0.41, 5.9, 55], "600 K": [0.055, 0.56, 6.0, 55], "900 K": [0.057, 0.58, 5.8, 54]}}, "undoped_seebeck_coefficient_microvolt_per_K": {"900 K": -92}, "undoped_seebeck_coefficient_with_scattering_by_density_of_states_microvolt_per_K": {"900 K": 38}, "undoped_seebeck_coefficient_by_axis_microvolt_per_K": {"a": {"900 K": -175}, "c": {"900 K": 115}}, "undoped_conductivity_over_relaxation_time_1e18_per_ohm_m_s": {"900 K": 0.00013}, "undoped_conductivity_over_relaxation_time_by_axis_1e18_per_ohm_m_s": {"a": {"900 K": 0.00014}, "c": {"900 K": 0.00011}}, "undoped_carriers_of_each_sign_per_cm3": {"900 K": 880000000000000.0}, "fermi_level_above_the_conduction_band_bottom_eV": {"300 K": [-0.07, 0.0, 0.09, 0.3], "600 K": [-0.21, -0.09, 0.05, 0.29], "900 K": [-0.38, -0.2, -0.01, 0.27]}, "conductivity_mass_in_electron_masses": {"300 K": [0.3, 0.3, 0.31, 0.42], "600 K": [0.33, 0.33, 0.34, 0.42], "900 K": [0.36, 0.36, 0.36, 0.43]}, "seebeck_mass_in_electron_masses": {"300 K": [0.86, 0.9, 1.1, 1.3], "600 K": [1.1, 1.1, 1.2, 1.3], "900 K": [1.2, 1.2, 1.2, 1.4]}, "highest_power_factor_over_relaxation_time_1e10_W_per_m_K2_s": {"300 K": 17, "600 K": 45, "900 K": 83}, "doping_at_that_power_factor_per_cm3": {"300 K": 2e+20, "600 K": 3e+20, "900 K": 8e+20}, "seebeck_coefficient_at_that_power_factor_microvolt_per_K": {"300 K": -112, "600 K": -139, "900 K": -122}, "gap_of_these_bands_eV": 1.82}, "structure": {"cell": {"a": 4.659, "c": 9.305}, "sites": [["B", "8d", 0.2684, 0.25, 0.125], ["As", "4a", 0, 0, 0], ["P", "4b", 0, 0, 0.5]], "relaxed_in": "r²SCAN", "starting_structure": "a calculated one from the Alexandria database"}, "ground_state": {"method": "r²SCAN", "program": "dft", "energy_above_hull_meV_per_atom": 17, "magnetic_order": "none"}, "notes_on_the_results": {"notes": ["The bands are r²SCAN's, corrected by a fit to HSE06's own levels at 58 k-points. Near the edges the fit misses a point that is left out of it by about 2 meV, on average.", "The bands have a gap of 1.82 eV, against a gap of 1.33 eV in r²SCAN with spin–orbit coupling.", "Within 0.3 eV of their bottom, the conduction bands have minima at a point near k = (0, 0, 0.4) (2 valleys), at a point near k = (0.19, 0, 1) (4 valleys, 0.06 eV higher) and at the zone-boundary point k = (0, 0, 1) (one valley, shared by 2 bands, 0.25 eV higher). Here k is in the reciprocal axes of the conventional cell. Valleys with a barrier of under 15 meV between them count as one.", "The undoped values hang on the gap, and the coefficient above all on the assumption that electrons and holes have the same relaxation time. At 900 K the two sets disagree even in its sign, so the bands alone don't settle it. At 900 K they hold only for a perfect crystal, since a real one's defects can outnumber so few carriers. At 900 K the coefficient can be tens of μV/K off, since the sums count no state over 18 kT from the Fermi level. At 300 and 600 K the gap is too wide for the sums to give them."], "on_the_method": {"known_error": "In our only tests with gaps over 1 eV in r²SCAN, on three oxides and TiCoSb, whose gaps reach 2.2 eV, it fell short of all 14 measured coefficients, typically by a third."}}, "run_times": {"this_property": ["r²SCAN+SOC single point with band energies, 5 runs (8 atoms, 5×5×5 k-mesh): from 8 s (bands at 33 k-points) to 21 s (bands at 142 k-points) on 16 vCPUs (AMD EPYC), summing to 77 s.", "r²SCAN+SOC single point with band energies (8 atoms, 5×5×5 k-mesh, bands at 12 k-points): 13 s on 4 vCPUs (AMD EPYC).", "Gaussian-process model of a hybrid's correction to the bands, 3 runs: 2 to 5 s each on 4 vCPUs (AMD EPYC), summing to 11 s.", "HSE06+SOC single point with band energies, 2 runs (8 atoms, 75 k-points, light settings): 81 s (bands at 20 k-points) and 98 s (bands at 26 k-points) on 16 vCPUs (AMD EPYC).", "BoltzTraP2, band interpolation and Boltzmann transport (8 atoms, 18 bands, 415 irreducible k-points): 59 s on 4 vCPUs (AMD EPYC).", "BoltzTraP2, band interpolation and search for valleys (8 atoms, 18 bands, 415 irreducible k-points): 64 s on 4 vCPUs (AMD EPYC).", "Together these used 78 vCPU-minutes."]}}